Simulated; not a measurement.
{"formula": "ScVRu", "space_group": "Cmcm", "property": "magnetic ordering temperature, exchange couplings and magnons", "method": {"name": "r²SCAN linear response, with a classical Monte Carlo", "program": "The DFT code and UppASD 6.0.2"}, "notes": ["The spins are turned slightly, with all the electrons free to relax, and the energy is mapped on E = −Σ J e·e over pairs of unit vectors, so a positive J favours parallel spins.", "The model leaves out anisotropy, which can hold a collinear order against a small gain.", "The Curie–Weiss temperature is much rougher than an ordering temperature, and can have the wrong sign where couplings compete.", "A coupling's neighbours are the number of such pairs that an atom of its first site has, on average.", "The remaining notes are on the crystal's structure and ground state.", "r²SCAN can give a metal moments that are too large, or that the real one lacks, and can choose the wrong order."], "caution": "Some of these results are doubtful; see the notes after them.", "values": {"neel_temperature_K": null, "mean_field_temperature_K": null, "curie_weiss_temperature_K": 76, "model_keeps_the_order": false, "magnon_bandwidth_meV": null, "mean_spins_with_what_they_induce_μB": {"V": 1.1}, "chief_couplings": [{"pair": "V–V", "distance_Å": 2.73, "neighbours": 2, "spins": "opposed", "J_meV": -6.7}, {"pair": "V–V", "distance_Å": 2.73, "neighbours": 2, "spins": "parallel", "J_meV": -0.5}, {"pair": "V–V", "distance_Å": 3.13, "neighbours": 2, "spins": "opposed", "J_meV": 2.1}, {"pair": "V–V", "distance_Å": 4.42, "neighbours": 2, "spins": "parallel", "J_meV": 12.1}, {"pair": "V–V", "distance_Å": 5.2, "neighbours": 2, "spins": "parallel", "J_meV": 3.7}, {"pair": "V–V", "distance_Å": 5.2, "neighbours": 2, "spins": "opposed", "J_meV": 0.4}, {"pair": "V–V", "distance_Å": 5.42, "neighbours": 4, "spins": "opposed", "J_meV": 1.6}, {"pair": "V–V", "distance_Å": 8.13, "neighbours": 2, "spins": "opposed", "J_meV": -1.8}, {"pair": "V–V", "distance_Å": 8.13, "neighbours": 2, "spins": "parallel", "J_meV": -0.2}, {"pair": "V–V", "distance_Å": 8.31, "neighbours": 2, "spins": "opposed", "J_meV": 1.5}, {"pair": "V–V", "distance_Å": 8.31, "neighbours": 4, "spins": "opposed", "J_meV": -0.6}, {"pair": "V–V", "distance_Å": 8.31, "neighbours": 6, "spins": "parallel", "J_meV": 0.0}]}, "structure": {"cell": {"a": 3.133, "b": 13.71, "c": 4.417}, "sites": [["Sc", "4c", 0, 0.0812, 0.25], ["V", "4c", 0, 0.7628, 0.25], ["Ru", "4c", 0, 0.4056, 0.25]], "relaxed_in": "r²SCAN", "starting_structure": "a calculated one from the Alexandria database"}, "ground_state": {"method": "r²SCAN", "program": "dft", "energy_above_hull_meV_per_atom": 89, "magnetic_order": "antiferromagnetic"}, "notes_on_the_results": {"notes": ["In this calculation it is a metal.", "All of one atom's couplings add up to: V +37.8 meV. In such a sum each counts as positive where it favours this order. The model fades them out between 12 and 24 Å, and each sum is of the faded ones, though the chief couplings are given whole. Pairs that the crystal's symmetry relates have different couplings in this order, which no Heisenberg model on a rigid lattice would give. One cause may be that the order strains the cell, so that the pairs' lengths differ from those listed by up to 0.04 Å. The couplings are therefore averaged, and then add up to: V +18.9 meV. In the model, parallel spins lie 0.43 meV per spin below this order, with the structure held.", "Cooled in UppASD, the model ends in another collinear order, 18 meV per spin below this order. That gain is 65.0% of the cooled state's energy. In that state the V–V pairs at 2.73 Å that are parallel in this order have a mean cosine of −1.00, and the V–V pairs at 5.42 Å that are opposed in this order have a mean cosine of +1.00. That is for the averaged couplings. With those that were calculated, a small turn lowers this order's energy markedly, so a canted state or another order may lie lower.", "In a classical Monte Carlo (UppASD) the cooled state orders at 154 K, against 209 K in mean field. Since that state isn't the collinear order that was calculated, neither of its temperatures is given as a value. Couplings from small turns may not hold so far from the calculated order, so they suggest only that turning some spins would lower it. In one direction its order has next to no stiffness, since its layers or chains are hardly coupled or since couplings cancel, and a lone layer or chain of such spins never quite orders. So the Monte Carlo's figure is only an estimate: the temperature at which the order spreads across the finite sample that was simulated, or across one of its layers. Whether and where the real crystal orders would depend on its anisotropy and on quantum fluctuations, which are left out.", "The response is on a k-mesh of 448 points, with a smearing of 0.1 eV.", "A metal's distant couplings converge slowly. In our test on 142 metals of up to 16 atoms, by the force theorem, a k-mesh 1.5 times as fine, with the couplings faded out by 36 Å, changed the mean-field temperature by a median 1%. It changed those stiffnesses and magnon speeds that we would give as values by a median 3%, and one in ten by over 14%, and it reversed the order's stability against small turns in 9 of the metals.", "The remaining notes are on the crystal's structure and ground state.", "In its magnetic order, a distortion strains the crystal by up to 0.6% and shifts atoms by up to 0.02 Å, which is averaged out in the structure that is given."]}, "run_times": {"this_property": ["r²SCAN single point (12 atoms, 80 k-points, spin-polarised, light settings): 21 s on 4 vCPUs (Intel Xeon).", "r²SCAN single point with exchange couplings (12 atoms, 448 k-points, spin-polarised): 25 min on 16 vCPUs (Intel Xeon).", "UppASD, classical Heisenberg Monte Carlo temperature scan with the model's ground state (4 spins and 2,480 couplings per cell, supercells of some thousands of spins): 8.1 min on 4 vCPUs (Intel Xeon).", "Together these used 7.3 vCPU-hours."]}}